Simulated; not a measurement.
{"step": "Si–F + H₂O → Si–OH + HF", "site": "a dangling bond on Si, backed by two N and one O", "place": "4.1 Å into the amorphous Si₄O₅N₂ from interface 1, Si(001) under Si₄O₅N₂", "stack": "Si₄O₅N₂ on Si(001)", "series": ["water at one passivated site (at H148, a dangling bond on Si, backed by two N and one O) in a stack of Si₄O₅N₂ on Si(001), by the passivant", "the step X–F + H₂O → X–OH + HF (X is the site's own atom), at the dangling bonds in a stack of Si₄O₅N₂ on Si(001)"], "model": "The clean cell has 236 atoms and is 11.5 × 11.5 Å in the plane. It repeats 18 Å of Si and 11 Å of amorphous Si₄O₅N₂, with no vacuum. In the plane the Si has r²SCAN's lattice constant (a = 5.444 Å). The film is one small, fully bonded network of about 2.4 g/cm³, which stands in for the glass. The channel's atoms with one, two and three bonds to O or N number 4, 4 and 1 at interface 1, and 4, 5 and 3 at interface 2. The cell is one of 48 networks that were annealed by switching bonds under a model of springs, with six H atoms on chosen sorts of site. The learned potential PET-MAD relaxed the lowest, and r²SCAN chose among eight for a low energy, a clean gap, a small field in the channel and a usual density. The cell was aged until 47 anneals and pushes with PET-MAD proposed nothing that r²SCAN put 0.01 eV lower. r²SCAN then relaxed its atoms and its period. A real interface has many local structures, and this is only one.", "method": "Plane-wave PAW DFT in our DFT code, with waves that fade out about a cutoff of 510 eV and end at 561, the one k-point (¼, ¼, ¼) and 0.01 eV of Gaussian smearing. A model of springs sketched routes for this step, with its possible partners and the sides from which they meet. A learned potential followed those, and proposed 2 routes. The meta-GGA r²SCAN took a single point at each one's top, and relaxed the ends of each, with all atoms free in a fixed lattice. It ran a climbing-image nudged elastic band of five inner images on 2 of them, and the one with about the lowest top is given, with a preference for the named bonds and for low ends. The screened hybrid HSE06 then relaxed that route's ends and band again. The values in the double range-separated hybrid HISS are single points on HSE06's structures. The values in r²SCAN+rVV10 and the GGA RPBE are single points on r²SCAN's structures. The periodic images of each stage's fitted dipole are removed by this study's own model of layered dielectrics. Every functional's start, top and end were solved with a search for lower electronic states. This is one step at one site of one model, and another mechanism can be lower. The energies have no vibrations, tunnelling or temperature.", "known_errors": "Against 10 measured activation energies of H₂'s reaction with dangling bonds and of the H's loss, with zero-point terms, HSE06 was 0.35 eV off on average (16% of their size). That missed our marks, but beat predicting no change between like cases. The others' mean misses were: HISS 0.36 eV (17%), r²SCAN 0.39 eV (18%). At the Si and Ge of a channel, its barriers counted from H₂ in the gas were on average 0.33 eV too low (21%), and its energies to free an H atom 0.48 eV too high (18%). Some of the measured barriers count from H₂ dissolved in the oxide, which could move that first error by 0.1 eV (6%) either way. Those are all in Si, SiGe, SiC or SiO₂, and no other material's, passivant's or step's energy was checked. In 162 cases drawn at random, a wider search from another seed found a top over 0.1 eV lower in r²SCAN for 11, by up to 1.05 eV (65% of its barrier). In 124 cases, VASP's r²SCAN barrier on the same structures differed by 0.01 eV on average (0.9%). A site alone was relaxed once from the clean stack's structure, with no search for lower forms. ", "notes": ["In HSE06 and r²SCAN the program warned that an end may lie above its minimum, which would make the barrier from it too low.", "In r²SCAN the path dips at least 0.05 eV under its end on that side of the top, so the barrier from that dip is higher.", "In r²SCAN another route's end, with the products placed otherwise, lies 0.44 eV under this one's, so the barrier from there is that much higher."], "conventions": "The reaction energy is the end's less the start's. Each is this route's own local minimum, with the reactants or the products side by side, and their lowest form can lie well under it. Atoms keep their numbers in the clean stack, but for added ones and the site's own H, which follow those, and z runs across the layers. Each near atom is given in one periodic image, so a bond may cross the cell's edge. An IAO charge is an atom's charge in our DFT code's intrinsic atomic orbitals.", "bonds_in_HSE06": {"broken": ["Si147–F237", "O238–H240"], "formed": ["Si147–O238", "F237–H240"]}, "barrier_eV": {"HSE06": 1.72, "HISS": 1.82, "r²SCAN": 1.73, "r²SCAN+rVV10": 1.73, "RPBE": 1.68}, "reverse_barrier_eV": {"HSE06": 0.87, "HISS": 0.91, "r²SCAN": 0.86, "r²SCAN+rVV10": 0.86, "RPBE": 0.94}, "reaction_energy_eV": {"HSE06": 0.85, "HISS": 0.91, "r²SCAN": 0.87, "r²SCAN+rVV10": 0.87, "RPBE": 0.73}, "eV over the neutral passivated site alone and H₂O in the gas": {"start": {"HSE06": -0.04, "HISS": -0.11, "r²SCAN": -0.28, "r²SCAN+rVV10": -0.49, "RPBE": 0.44}, "top": {"HSE06": 1.67, "HISS": 1.72, "r²SCAN": 1.46, "r²SCAN+rVV10": 1.24, "RPBE": 2.12}, "end": {"HSE06": 0.81, "HISS": 0.81, "r²SCAN": 0.6, "r²SCAN+rVV10": 0.38, "RPBE": 1.18}}, "agreement_of_the_functionals": {"spread_of_the_barrier": "0.14 eV, or 8% of HSE06's barrier", "all_give_the_reaction_energy_one_sign": true}, "paths": {"HSE06": {"distance_along_it_angstrom": [0.0, 0.16, 1.79, 3.65, 5.43, 7.37, 9.53], "uncorrected_energy_eV": [0.0, 0.0, 0.17, 0.65, 1.72, 0.81, 0.85], "lengths_angstrom": {"Si147–F237": [1.6, 1.6, 1.6, 1.62, 1.99, 3.6, 3.21], "Si147–O238": [2.79, 2.77, 2.57, 2.01, 1.77, 1.65, 1.63], "F237–H240": [2.93, 2.89, 2.81, 2.15, 1.13, 0.93, 0.93], "O238–H240": [0.96, 0.96, 0.96, 0.96, 1.22, 1.8, 2.82]}}, "r²SCAN": {"distance_along_it_angstrom": [0.0, 1.47, 3.41, 4.83, 6.46, 7.68, 9.33], "uncorrected_energy_eV": [0.0, 0.22, 0.87, 1.73, 0.82, 0.93, 0.88], "lengths_angstrom": {"Si147–F237": [1.6, 1.61, 1.63, 2.01, 3.4, 3.44, 3.21], "Si147–O238": [2.81, 2.43, 2.03, 1.78, 1.66, 1.64, 1.64], "F237–H240": [2.81, 2.77, 1.99, 1.13, 0.95, 0.94, 0.94], "O238–H240": [0.97, 0.97, 0.97, 1.23, 1.61, 2.59, 2.86]}}}, "hydrogen's_vibrations_in_r²SCAN": {"moving_atoms_with_all_others_held": ["H240"], "harmonic_modes_per_cm": {"start": [491, 1176, 3636], "top": ["127i", 1165, 1824], "end": [482, 633, 3629]}, "zero_point_energy_to_add_eV": {"barrier": {"H": -0.143, "D": -0.101}, "reverse_barrier": {"H": -0.109, "D": -0.077}, "reaction_energy": {"H": -0.035, "D": -0.025}}}, "rates": {"about": "Estimates as (kT/h) exp(−barrier/kT), with any zero-point term above, and with no entropy or tunnelling. They are for atoms that already lie as at that end, so the supply of a reactant isn't in them. A barrier under 0.15 eV has none, nor has a path with no top between its ends, or an end that is held or that lies over a dip. The isotope ratio is from the harmonic partition functions of the modes above. An error of 0.1 eV is a factor of 18 at 125 °C, and of 6 at 400 °C.", "forward at 125 °C": {"log10_per_second": {"HSE06": -7.0, "HISS": -8.3, "r²SCAN": -7.2, "r²SCAN+rVV10": -7.2, "RPBE": -6.5}, "spread_in_decades": 1.8, "rate_over_that_with_D_for_every_moving_H": 3.9}, "forward at 400 °C": {"log10_per_second": {"HSE06": 1.3, "HISS": 0.6, "r²SCAN": 1.3, "r²SCAN+rVV10": 1.3, "RPBE": 1.6}, "spread_in_decades": 1.0, "rate_over_that_with_D_for_every_moving_H": 2.5}, "reverse at 125 °C": {"log10_per_second": {"HSE06": 3.3, "HISS": 2.8, "r²SCAN": 3.4, "r²SCAN+rVV10": 3.4, "RPBE": 2.4}, "spread_in_decades": 1.0, "rate_over_that_with_D_for_every_moving_H": 3.2}, "reverse at 400 °C": {"log10_per_second": {"HSE06": 7.4, "HISS": 7.1, "r²SCAN": 7.5, "r²SCAN+rVV10": 7.5, "RPBE": 6.9}, "spread_in_decades": 0.6, "rate_over_that_with_D_for_every_moving_H": 2.2}}, "electrons_in_HSE06": {"gap of Si, eV": 1.13, "start": {"iao_charges": {"F237": -0.55, "O238": -0.76, "H239": 0.37, "H240": 0.39, "Si147": 1.73}}, "top": {"iao_charges": {"F237": -0.51, "O238": -0.77, "H239": 0.36, "H240": 0.41, "Si147": 1.68}}, "end": {"iao_charges": {"F237": -0.5, "O238": -0.85, "H239": 0.36, "H240": 0.45, "Si147": 1.67}}}, "ends_in_HSE06": {"start": [{"atom": "F237", "bonds_angstrom": {"Si147": 1.595}}, {"atom": "O238", "bonds_angstrom": {"H240": 0.96, "H239": 0.972}, "bond_angles_degrees": [105.0]}, {"atom": "H239", "bonds_angstrom": {"O238": 0.972}}, {"atom": "H240", "bonds_angstrom": {"O238": 0.96}}, {"atom": "Si147", "bonds_angstrom": {"F237": 1.595, "O186": 1.614, "N140": 1.717, "N132": 1.792}, "bond_angles_degrees": [88.0, 102.1, 103.1, 109.5, 111.7, 140.2]}], "end": [{"atom": "F237", "bonds_angstrom": {"H240": 0.932}}, {"atom": "O238", "bonds_angstrom": {"H239": 0.973, "Si147": 1.635}, "bond_angles_degrees": [113.3]}, {"atom": "H239", "bonds_angstrom": {"O238": 0.973}}, {"atom": "H240", "bonds_angstrom": {"F237": 0.932}}, {"atom": "Si147", "bonds_angstrom": {"O238": 1.635, "O186": 1.635, "N140": 1.726, "N132": 1.815}, "bond_angles_degrees": [87.0, 97.6, 98.8, 110.0, 127.4, 141.1]}]}, "near_atoms_in_HSE06_angstrom": {"start": {"H240": [-1.86, 2.21, 0.76], "F237": [0.18, 0.4, -0.32], "O238": [-1.1, 2.8, 0.7], "H239": [-1.34, 3.42, -0.01], "Si147": [1.22, 1.62, -0.29], "O209": [-0.17, -0.11, 2.1], "O212": [-2.13, -1.24, 0.32], "Si155": [-1.65, -0.71, 1.81], "O186": [1.41, 1.89, 1.28], "N139": [0.9, -0.13, -2.83], "Si183": [0.94, 0.98, 2.57], "N140": [2.68, 1.13, -1.04], "N129": [-1.47, -1.58, -2.32], "Si118": [-0.82, -0.08, -3.03], "N132": [0.81, 2.49, -1.8], "Si171": [-2.75, -1.39, -1.18], "N134": [-1.63, 1.47, -2.46], "Si163": [1.87, 1.29, -2.59], "O200": [-2.63, 0.52, 2.22], "O215": [2.74, -1.86, -1.57], "O185": [-3.57, -0.03, -1.44], "O198": [2.24, 0.18, 3.12], "Si180": [-0.74, 3.0, -2.39], "O194": [0.56, -3.5, 2.01], "Si157": [-3.35, 1.29, -2.33], "O191": [-1.35, 4.29, -1.46], "Si152": [-3.75, 1.61, 2.61], "O192": [-4.08, 2.39, 1.22], "O202": [-4.06, 2.45, -1.44], "H144": [-1.6, 4.51, 1.58], "O218": [4.62, -2.32, 0.25], "N143": [-1.82, 5.41, 1.98], "Si176": [-2.23, 5.71, -1.56]}, "top, those over 0.1 Å from the start": {"H240": [0.0, 0.0, 0.0], "F237": [1.04, -0.42, -0.01], "O238": [-0.53, 1.1, -0.07], "H239": [-1.08, 1.21, -0.88], "O209": [-0.2, -0.13, 2.2], "H144": [-1.44, 4.66, 1.4]}, "end, those over 0.1 Å from the start": {"H240": [1.11, -1.15, 1.29], "F237": [1.85, -1.3, 0.74], "O238": [-0.26, 0.85, -0.14], "H239": [-0.88, 1.01, -0.88], "O209": [-0.07, -0.2, 2.14], "O198": [2.28, 0.27, 3.15], "H144": [-1.42, 4.68, 1.39]}}, "other_routes_in_r²SCAN": ["Its top lies 0.05 eV over the given one's."], "run_times": ["r²SCAN relaxation in our DFT code (236 atoms): 60 s on 16 vCPUs (AMD EPYC).", "r²SCAN single point with a search for lower states in our DFT code, 5 runs (236 to 239 atoms): 93 to 371 s each on 16 vCPUs (AMD EPYC, Intel Xeon).", "sketches of the reaction's routes from a model of springs: 6 s on 2 vCPUs (Intel Xeon).", "searches for saddles and their ends with a learned potential, and not DFT (239 atoms): 209 s on one shared H100.", "r²SCAN single point in our DFT code, 2 runs (239 atoms): 31 to 70 s each on 16 vCPUs (Intel Xeon).", "r²SCAN relaxation of a reaction's end in our DFT code, 5 runs (236 to 239 atoms): 102 to 273 s each on 16 vCPUs (Intel Xeon).", "r²SCAN elastic band in our DFT code, 2 runs (239 atoms): 1,510 to 2,137 s each on 16 vCPUs (Intel Xeon).", "HSE06 relaxation in our DFT code (236 atoms): 245 s on 16 vCPUs (AMD EPYC).", "HSE06 single point with a search for lower states in our DFT code (236 atoms): 29 s on one H200.", "HSE06 relaxation of a reaction's end in our DFT code, 2 runs (239 atoms): 15 to 28 s each on one H100.", "HSE06 elastic band in our DFT code (239 atoms): 104 s on one H100.", "HSE06 single point with a search for lower states in our DFT code, 3 runs (239 atoms): 31 to 35 s each on one H100.", "HSE06 relaxation of a reaction's end in our DFT code (236 atoms): 13 s on one H200.", "HSE06 single point with a search for lower states in our DFT code (236 atoms): 1,547 s on 32 vCPUs (Intel Xeon).", "HISS single point with a search for lower states in our DFT code, 3 runs (239 atoms): 50 to 101 s each on one H100.", "HISS single point with a search for lower states in our DFT code (236 atoms): 48 s on one H200.", "HISS single point with a search for lower states in our DFT code (236 atoms): 544 s on 32 vCPUs (AMD EPYC).", "RPBE single point with a search for lower states in our DFT code, 5 runs (236 to 239 atoms): 75 to 157 s each on 16 vCPUs (AMD EPYC, Intel Xeon).", "r²SCAN+rVV10 single point with a search for lower states in our DFT code, 5 runs (236 to 239 atoms): 123 to 316 s each on 16 vCPUs (Intel Xeon).", "r²SCAN displacements of hydrogen in our DFT code, 3 runs (239 atoms): 111 to 192 s each on 16 vCPUs (AMD EPYC, Intel Xeon)."]}